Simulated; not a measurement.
{"formula": "Dy4MgRh", "space_group": "F-43m", "property": "optical response and colour of a metal", "method": {"name": "r²SCAN", "program": "our DFT code", "known_error": "In our tests on 21 metals, its reflectance near 633 nm missed the measured one by 4 percentage points in the median, but by 19 to 28 in copper, TiN and AuAl₂, and in an earlier test by 38 in VN."}, "notes": ["The spectrum is that of independent particles, without local fields or spin–orbit coupling. The free electrons' damping isn't calculated, but taken as 0.1 eV. The transitions between bands are smeared by 0.1 eV, and their lifetimes, which would smooth peaks and dips, are left out.", "A reflectance is a flat surface's at normal incidence, and the colour is that of its mirror reflection in daylight. They and ε are means over polarisations. The film is free-standing and has that mean ε, and the sunlight is AM1.5G. The sphere is far smaller than the wavelength, and a value for a range is a mean over photon energy.", "The 4f electrons of Dy are held in the core, so every transition from or to them is missing.", "The lowest plasmon is taken as the first energy at which ε₁ rises through zero with an ε₂ under 2, or under 5 if that zero is sharp. The strongest peak of energy loss can lie far higher. Over 8 eV ε₁ often grazes zero, so the plasmon can be many eV wide, and another zero could have counted. Its energy hasn't been tested against measurement.", "The remaining notes are on the crystal's structure and ground state.", "Dy is calculated as trivalent, with its 4f electrons held in the core, so their moment and levels are left out. Its PAW file is pslibrary's, regenerated with an added f projector that was set by agreement with VASP."], "values": {"unscreened_plasma_energy_of_free_electrons_eV": 1.37, "lowest_plasmon_eV": 12.51, "interband_onset_eV": null, "reflectance_percent": {"450 nm": 57, "550 nm": 57, "633 nm": 54, "650 nm": 55}, "permittivity_at_633_nm": {"ε1": -0.29, "ε2": 19}, "interband_ε2": {"0.5 eV": 88, "0.75 eV": 47, "1 eV": 39, "1.25 eV": 27, "1.5 eV": 19, "2 eV": 19, "3 eV": 11, "5 eV": 4.4}, "plasmonic_quality_−ε1/ε2_at_633_nm": 0.01, "colour_CIELAB": {"L*": 80, "a*": -2, "b*": -1, "C*": 3}, "sunlight_absorbed_by_an_opaque_piece_percent": 41, "daylight_through_a_10_nm_film_percent": 22, "absorption_of_a_small_sphere_in_water_um2_per_um3": {"400 to 700 nm": 16, "700 to 1350 nm": 5.8}, "mean_interband_ε2_from_800_to_2500_nm": 40}, "structure": {"cell": {"a": 13.66}, "sites": [["Dy", "16e", 0.0962, 0.0962, 0.0962], ["Dy", "24f", 0.3143, 0, 0], ["Dy", "24g", 0.5626, 0.25, 0.25], ["Mg", "16e", 0.3291, 0.3291, 0.3291], ["Rh", "16e", 0.8918, 0.8918, 0.8918]], "relaxed_in": "r²SCAN", "starting_structure": "a calculated one from the Materials Project"}, "ground_state": {"method": "r²SCAN", "program": "our DFT code", "energy_above_hull_meV_per_atom": 0, "magnetic_order_without_4f_moments": "none"}, "notes_on_the_results": {"notes": ["The mean ε₁ first rises through zero at 1.54 eV, but with an ε₂ of 19 that is too damped to count as a plasmon. The lowest zero that is sharp, or has little loss, is the plasmon at 12.51 eV.", "Up to 8 eV, the mean ε₂ of the transitions between bands has a local peak of 5.0 at 6.1 eV. It is already over 1 at 0.3 eV, the lowest energy that is looked at, so no onset is given. A clear window, in which it stays under 1 just above the plasmon, is looked for only where the plasmon lies under 5 eV.", "The absorption of a small sphere of it in water has no strong, clear peak between 0.5 and 5 eV, but rises to 120 μm² per μm³ by 5 eV. The sphere's plasmon needs ε₁ near −3.5 and a small ε₂."]}, "run_times": {"this_property": ["Our DFT code, r²SCAN single point with independent-particle optics (24 atoms, 5×5×5 k-mesh, 418 bands, k·p interpolation between the k-points): 4.0 min on 4 vCPUs (AMD EPYC)."]}}